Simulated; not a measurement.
{"formula": "MgMnInCl5", "space_group": "C2/c", "property": "refractive index and optical absorption", "method": {"name": "r²SCAN+U+rVV10 by independent particles, moved to HSE06's gap, without excitons, local fields, phonons or spin–orbit coupling", "program": "dft", "known_error": "We have no test on magnets, and in our tests on 54 other crystals with direct gaps over 1.2 eV, it missed the refractive index measured below the gap by 3% on average."}, "notes": ["In a magnet one shift for all transitions is crude, and those within an ion's own shell, which colour many such crystals, are missing.", "Spin–orbit coupling, which is left out, may change the gap and this spectrum.", "The onsets share the error of HSE06's gap. We have no test on such salts of divalent manganese, and in our tests on ten ionic halides without moments, to which it gave 4 to 6 eV, HSE06 was 1.1 to 2.6 eV narrower than the measured band gap.", "The remaining notes are on the crystal's structure and ground state.", "In our tests on five chlorides and bromides, the gap in r²SCAN with a U was up to 1.5 eV too narrow.", "r²SCAN+U+rVV10 can choose the wrong magnetic order, or give one to a crystal that really has none."], "structure": {"cell": {"a": 8.499, "b": 11.422, "c": 9.144, "beta": 110.34}, "sites": [["Mg", "4a", 0, 0, 0], ["Mn", "4e", 0, 0.3201, 0.25], ["In", "4e", 0, 0.6654, 0.25], ["Cl", "4e", 0, 0.9274, 0.25], ["Cl", "8f", 0.1158, 0.1993, 0.1023], ["Cl", "8f", 0.2002, 0.4283, 0.452]], "relaxed_in": "r²SCAN+U+rVV10 (U = 1.7 eV on Mn)", "starting_structure": "a calculated one from the Alexandria database"}, "values": {"refractive_index_at_long_wavelengths": 1.84, "electronic_permittivity": 3.4, "refractive_index_at_589_nm": 1.89, "refractive_index_at_589_nm_by_polarisation": {"at 35° from a": 1.87, "along b": 1.9, "at 55° from c": 1.91}, "birefringence_at_long_wavelengths": 0.039, "birefringence_at_589_nm": 0.04, "abbe_number": 25, "onset_of_direct_absorption_at_1_per_μm_eV": 4.5, "onset_above_band_gap_eV": 0.23, "onset_of_direct_absorption_at_10_per_μm_eV": 4.8, "direct_absorption_at_589_nm_per_μm": 0, "efficiency_of_an_ideal_solar_cell_0.5_μm_thick_by_direct_absorption_percent": 0.0}, "ground_state": {"method": "r²SCAN+U+rVV10", "program": "dft", "energy_above_hull_meV_per_atom": 63, "magnetic_order": "antiferromagnetic"}, "notes_on_the_results": {"notes": ["Every transition is moved up by 0.64 eV, which makes the least direct gap 4.31 eV, as in HSE06. The band gap in HSE06 is 4.27 eV, and without phonons nothing is absorbed between the two.", "The transition across r²SCAN+U+rVV10's least direct gap is weak: its Kane energy 2|p|²/m is 0.04 eV, as a mean over polarisations. The first transition at that point whose mean Kane energy is 1 eV or more lies 0.86 eV higher.", "Some polarisation reaches 1 per μm at 4.48 eV, and at 4.67 eV all of them do, a spread of 0.19 eV. The first polarisation lies at 6° from a and the last at 15° from c, 60° apart. In between, the strongest absorption falls back to 1.8 per μm, at 4.58 eV.", "Up to 11 eV, the mean ε₂, smoothed by 0.1 eV, has peaks of 4.2 at 6.0 eV, 3.5 at 6.9 eV and 3.3 at 7.8 eV."]}, "run_times": {"this_property": ["HSE06 single point with band energies (32 atoms, 8 k-points, bands at 7 k-points, spin-polarised): 84 s on 32 vCPUs (Intel Xeon).", "r²SCAN+U+rVV10 single point with independent-particle optics (32 atoms, 48 k-points, 24-point k-mesh for the optics, 316 bands, k·p interpolation between the k-points, spin-polarised): 3.9 min on 16 vCPUs (Intel Xeon).", "r²SCAN+U+rVV10 single point with independent-particle optics (32 atoms, 48 k-points, 1 k-point for the optics, 94 empty bands, spin-polarised): 1.9 min on 16 vCPUs (Intel Xeon).", "Together these used 2.3 vCPU-hours."]}}